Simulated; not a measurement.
{"formula": "Y4Rh2Zn5", "space_group": "P2/m", "property": "orbital make-up of the electronic states", "method": {"name": "r²SCAN, with Löwdin's projections of the states", "program": "our DFT code", "known_error": "In our tests on 61 crystals, our DFT code and VASP agreed within 0.05 eV on a centre and 1 point on a share nine times in ten, but another choice of orbitals often changes a share by 10 to 60% of itself, and typically moves a centre by 0.1 eV, or by 0.3 for an early metal's d and 0.7 for a metal's p."}, "notes": ["Our DFT code projects the states on free atoms' orbitals, made orthogonal by Löwdin's method, and our own script averages over energy, so counts and shares are approximate.", "A shell's centre is the mean energy of the middle 80% of its filled states, over all its element's atoms, and its marks are the means around their 10% and 90% points. Its count includes its share of the bonds, so a formally empty shell has one too.", "In our tests against measurement (in arXiv:1505.05245 and arXiv:2007.11150), r²SCAN put the d states of Zn and Cd 1.6 to 3.2 eV too high.", "Energies are from the Fermi level, and states are counted down to −12 eV, or −17 for Y 4d and Zn 3d. A shell may have gaps between its marks, so its centre is a mean and needn't be a level. Weight in a distant band can pull a mark far out, and the centre too.", "Densities of states are of both spins, and are converged to about 5%, except beside narrow peaks and in dips. Those at the Fermi level are averaged over about 0.1 eV, so beside a steep edge they take in its tail.", "The rest of the states lies in shells that aren't named, such as most elements' outer s, or in no orbital, as between the atoms. Most metals' empty p shells aren't projected on, so their neighbours' counts and shares take in part of that weight.", "The d shell of Y is wide enough to take in part of the neighbours' states, so its weight in the filled states and at the Fermi level can be too high."], "values": {"filled_shells": {"Y 4d": {"electrons_per_atom": 2.3, "centre_eV": -2.12, "lower_mark_eV": -4.8, "upper_mark_eV": -0.3}, "Rh 4d": {"electrons_per_atom": 8.5, "centre_eV": -2.58, "lower_mark_eV": -3.6, "upper_mark_eV": -1.3}, "Zn 3d": {"electrons_per_atom": 10.0, "centre_eV": -7.31, "lower_mark_eV": -7.7, "upper_mark_eV": -7.1}}, "states_at_the_fermi_level_per_eV_per_atom": 0.65, "mean_states_per_eV_per_atom_in_ranges_from_the_fermi_level": {"−1.5 to 0 eV": 0.54, "−0.3 to 0 eV": 0.61, "0 to 0.3 eV": 0.66, "0 to 1.5 eV": 0.63}, "shares_at_the_fermi_level_percent": {"Y 4d": 52, "Rh 4d": 10, "Zn 3d": 1, "the rest": 37}, "states_at_the_fermi_level_per_eV_per_atom_of_its_element": {"Y 4d": 0.93, "Rh 4d": 0.37, "Zn 3d": 0.01}}, "structure": {"cell": {"a": 6.983, "b": 3.662, "c": 9.011, "beta": 94.18}, "sites": [["Y", "2m", 0.2575, 0, 0.5532], ["Y", "2m", 0.3244, 0, 0.1355], ["Rh", "2n", 0.4344, 0.5, 0.3484], ["Zn", "1b", 0, 0.5, 0], ["Zn", "2n", 0.0555, 0.5, 0.3022], ["Zn", "2n", 0.293, 0.5, 0.8399]], "relaxed_in": "r²SCAN", "starting_structure": "a guess, made by putting other elements into a known structure and scaling its cell"}, "ground_state": {"method": "r²SCAN", "program": "our DFT code", "energy_above_hull_meV_per_atom": 131, "magnetic_order": "none"}, "notes_on_the_results": {"notes": ["Within 1.5 eV of the Fermi level the density of states, per eV and atom and averaged over about 0.1 eV, is highest (0.71) at +0.55 eV. Within 1.5 eV of the Fermi level it is lowest (0.44) at −0.70 eV."]}, "run_times": {"this_property": ["Our DFT code, r²SCAN single point with density of states (11 atoms, 200 k-points, 1,440-point k-mesh for the density of states): 49 s on 16 vCPUs (AMD EPYC)."]}}